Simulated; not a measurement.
{"formula": "Sm3TaO7", "space_group": "Cmcm", "property": "infrared spectrum", "method": {"name": "r²SCAN, from the harmonic vibrations at Γ and the Born charges", "program": "our DFT code", "known_error": "In our tests of r²SCAN on 200 measured infrared and Raman lines of 41 crystals, half of the frequencies were within 1.6% and nine in ten within 7%, soft ones worst, but no intensity was compared with a measurement; none of those tests used our PAW files with 4f in the core."}, "notes": ["By symmetry, the optical modes are 8Ag + 8B1g + 4B2g + 7B3g, seen in Raman spectra alone; 10B1u + 11B2u + 9B3u, seen in infrared spectra alone; and 6Au, seen in neither.", "Only a few kinds of bond are examined in naming a mode's motion, so it may also stretch others.", "The lines are at their harmonic, transverse frequencies, and a negative one is imaginary. Stability away from Γ wasn't calculated. Intensities are areas, averaged over directions and for a mole of the formula as it's written. A relative one has the largest as 100, and is null where symmetry forbids the line. Brackets give the direction of the field that is absorbed. Only the main shares of the kinetic energy are given.", "The values leave out spin–orbit coupling.", "The remaining notes are on the crystal's structure and ground state.", "A measured crystal that otherwise matches it is reported with a distortion to a lower symmetry, which the calculated one lacks.", "Sm is calculated as trivalent, with its 4f electrons held in the core, so their moment and levels are left out. Its PAW file is pslibrary's, regenerated with an added f projector that was set by agreement with VASP.", "Sm's empty 4f level may really lie below the conduction band, and narrow the gap.", "The gap in r²SCAN is usually too narrow, unless a real 4f level lies inside it.", "With spin–orbit coupling a gap in r²SCAN is usually too narrow, so it needn't be nearer the real one than the gap without.", "The ground state's values with spin–orbit coupling are our DFT code's without it, plus the changes that VASP finds in r²SCAN, since our DFT code can't add it with our PAW files that hold 4f electrons in the core."], "caution": "The crystal's structure or ground state is in some doubt; see the notes after the results.", "values": {"infrared_active_lines": 30, "strongest_line_cm-1": null, "as_calculated_for_the_unstable_structure": {"strongest_line_cm-1": 251, "its_intensity_km_per_mol": 2478, "total_intensity_km_per_mol": 12420, "highest_polar_longitudinal_frequency_cm-1": 699, "lines": [{"frequency_cm-1": -56, "symmetry": "Au", "relative_intensity": null, "raman_active": false, "kinetic_energy": "Sm 90%"}, {"frequency_cm-1": -40, "symmetry": "B3u (∥ a)", "relative_intensity": 21, "raman_active": false, "kinetic_energy": "Sm 80%, O 18%"}, {"frequency_cm-1": 78, "symmetry": "B1u (∥ c)", "relative_intensity": 0, "raman_active": false, "kinetic_energy": "Sm 64%, Ta 31%"}, {"frequency_cm-1": 79, "symmetry": "B2u (∥ b)", "relative_intensity": 0, "raman_active": false, "kinetic_energy": "Sm 67%, Ta 26%"}, {"frequency_cm-1": 84, "symmetry": "Au", "relative_intensity": null, "raman_active": false, "kinetic_energy": "Sm 85%"}, {"frequency_cm-1": 91, "symmetry": "B1u (∥ c)", "relative_intensity": 3, "raman_active": false, "kinetic_energy": "Ta 47%, Sm 45%"}, {"frequency_cm-1": 91, "symmetry": "B3u (∥ a)", "relative_intensity": 13, "raman_active": false, "kinetic_energy": "Sm 78%"}, {"frequency_cm-1": 98, "symmetry": "B1g", "relative_intensity": null, "raman_active": true, "kinetic_energy": "Sm 95%"}, {"frequency_cm-1": 125, "symmetry": "B1g", "relative_intensity": null, "raman_active": true, "kinetic_energy": "Sm 90%"}, {"frequency_cm-1": 126, "symmetry": "B1u (∥ c)", "relative_intensity": 0, "raman_active": false, "kinetic_energy": "Sm 86%"}, {"frequency_cm-1": 132, "symmetry": "Ag", "relative_intensity": null, "raman_active": true, "kinetic_energy": "Sm 98%"}, {"frequency_cm-1": 135, "symmetry": "Au", "relative_intensity": null, "raman_active": false, "kinetic_energy": "Ta 64%, O 23%"}, {"frequency_cm-1": 142, "symmetry": "B1u (∥ c)", "relative_intensity": 0, "raman_active": false, "kinetic_energy": "Ta 55%, Sm 23%, O 22%"}, {"frequency_cm-1": 143, "symmetry": "B2g", "relative_intensity": null, "raman_active": true, "kinetic_energy": "Sm 54%, O 46%"}, {"frequency_cm-1": 151, "symmetry": "B3u (∥ a)", "relative_intensity": 10, "raman_active": false, "kinetic_energy": "Sm 51%, Ta 33%, O 16%"}, {"frequency_cm-1": 163, "symmetry": "B2u (∥ b)", "relative_intensity": 19, "raman_active": false, "kinetic_energy": "Sm 65%, O 33%"}, {"frequency_cm-1": 181, "symmetry": "B3g", "relative_intensity": null, "raman_active": true, "kinetic_energy": "Sm 98%"}, {"frequency_cm-1": 182, "symmetry": "B1g", "relative_intensity": null, "raman_active": true, "kinetic_energy": "O 90%"}, {"frequency_cm-1": 183, "symmetry": "B2g", "relative_intensity": null, "raman_active": true, "kinetic_energy": "O 54%, Sm 46%"}, {"frequency_cm-1": 185, "symmetry": "B2u (∥ b)", "relative_intensity": 0, "raman_active": false, "kinetic_energy": "Sm 58%, O 25%, Ta 18%"}, {"frequency_cm-1": 188, "symmetry": "Ag", "relative_intensity": null, "raman_active": true, "kinetic_energy": "Sm 91%"}, {"frequency_cm-1": 194, "symmetry": "B2u (∥ b)", "relative_intensity": 7, "raman_active": false, "kinetic_energy": "Sm 63%, Ta 19%, O 19%"}, {"frequency_cm-1": 197, "symmetry": "B1u (∥ c)", "relative_intensity": 18, "raman_active": false, "kinetic_energy": "O 75%, Ta 22%"}, {"frequency_cm-1": 212, "symmetry": "B2u (∥ b)", "relative_intensity": 6, "raman_active": false, "kinetic_energy": "Ta 72%, Sm 16%"}, {"frequency_cm-1": 245, "symmetry": "B1g", "relative_intensity": null, "raman_active": true, "kinetic_energy": "O 99%"}, {"frequency_cm-1": 251, "symmetry": "B1u (∥ c)", "relative_intensity": 100, "raman_active": false, "kinetic_energy": "O 83%"}, {"frequency_cm-1": 255, "symmetry": "B2u (∥ b)", "relative_intensity": 10, "raman_active": false, "kinetic_energy": "O 52%, Sm 46%"}, {"frequency_cm-1": 263, "symmetry": "B3u (∥ a)", "relative_intensity": 14, "raman_active": false, "kinetic_energy": "O 80%"}, {"frequency_cm-1": 279, "symmetry": "Au", "relative_intensity": null, "raman_active": false, "kinetic_energy": "O 75%, Ta 17%"}, {"frequency_cm-1": 281, "symmetry": "Ag", "relative_intensity": null, "raman_active": true, "kinetic_energy": "O 100%"}, {"frequency_cm-1": 293, "symmetry": "B2u (∥ b)", "relative_intensity": 64, "raman_active": false, "kinetic_energy": "O 83%"}, {"frequency_cm-1": 299, "symmetry": "B1u (∥ c)", "relative_intensity": 2, "raman_active": false, "kinetic_energy": "O 96%"}, {"frequency_cm-1": 314, "symmetry": "Au", "relative_intensity": null, "raman_active": false, "kinetic_energy": "O 87%"}, {"frequency_cm-1": 315, "symmetry": "B3u (∥ a)", "relative_intensity": 33, "raman_active": false, "kinetic_energy": "O 77%"}, {"frequency_cm-1": 332, "symmetry": "B3g", "relative_intensity": null, "raman_active": true, "kinetic_energy": "O 100%"}, {"frequency_cm-1": 333, "symmetry": "B1u (∥ c)", "relative_intensity": 5, "raman_active": false, "kinetic_energy": "O 97%"}, {"frequency_cm-1": 338, "symmetry": "Ag", "relative_intensity": null, "raman_active": true, "kinetic_energy": "O 90%"}, {"frequency_cm-1": 342, "symmetry": "B3u (∥ a)", "relative_intensity": 48, "raman_active": false, "kinetic_energy": "O 89%"}, {"frequency_cm-1": 352, "symmetry": "B2u (∥ b)", "relative_intensity": 20, "raman_active": false, "kinetic_energy": "O 69%, Ta 28%"}, {"frequency_cm-1": 360, "symmetry": "B3g", "relative_intensity": null, "raman_active": true, "kinetic_energy": "O 100%"}, {"frequency_cm-1": 383, "symmetry": "B2g", "relative_intensity": null, "raman_active": true, "kinetic_energy": "O 100%"}, {"frequency_cm-1": 390, "symmetry": "Ag", "relative_intensity": null, "raman_active": true, "kinetic_energy": "O 100%"}, {"frequency_cm-1": 394, "symmetry": "B3g", "relative_intensity": null, "raman_active": true, "kinetic_energy": "O 100%"}, {"frequency_cm-1": 395, "symmetry": "B2u (∥ b)", "relative_intensity": 19, "raman_active": false, "kinetic_energy": "O 92%"}, {"frequency_cm-1": 410, "symmetry": "B1g", "relative_intensity": null, "raman_active": true, "kinetic_energy": "O 96%"}, {"frequency_cm-1": 433, "symmetry": "Ag", "relative_intensity": null, "raman_active": true, "kinetic_energy": "O 100%"}, {"frequency_cm-1": 453, "symmetry": "B3u (∥ a)", "relative_intensity": 12, "raman_active": false, "kinetic_energy": "O 94%"}, {"frequency_cm-1": 470, "symmetry": "B1g", "relative_intensity": null, "raman_active": true, "kinetic_energy": "O 99%"}, {"frequency_cm-1": 470, "symmetry": "B2u (∥ b)", "relative_intensity": 2, "raman_active": false, "kinetic_energy": "O 98%"}, {"frequency_cm-1": 474, "symmetry": "B3g", "relative_intensity": null, "raman_active": true, "kinetic_energy": "O 99%"}, {"frequency_cm-1": 477, "symmetry": "B1u (∥ c)", "relative_intensity": 18, "raman_active": false, "kinetic_energy": "O 95%", "motion": "stretches Ta–O"}, {"frequency_cm-1": 492, "symmetry": "B3u (∥ a)", "relative_intensity": 8, "raman_active": false, "kinetic_energy": "O 99%"}, {"frequency_cm-1": 501, "symmetry": "B1g", "relative_intensity": null, "raman_active": true, "kinetic_energy": "O 100%"}, {"frequency_cm-1": 535, "symmetry": "Au", "relative_intensity": null, "raman_active": false, "kinetic_energy": "O 97%", "motion": "stretches Ta–O"}, {"frequency_cm-1": 538, "symmetry": "Ag", "relative_intensity": null, "raman_active": true, "kinetic_energy": "O 100%"}, {"frequency_cm-1": 569, "symmetry": "B2u (∥ b)", "relative_intensity": 21, "raman_active": false, "kinetic_energy": "O 96%"}, {"frequency_cm-1": 595, "symmetry": "B3u (∥ a)", "relative_intensity": 14, "raman_active": false, "kinetic_energy": "O 99%"}, {"frequency_cm-1": 604, "symmetry": "B2g", "relative_intensity": null, "raman_active": true, "kinetic_energy": "O 100%", "motion": "stretches Ta–O"}, {"frequency_cm-1": 629, "symmetry": "B1u (∥ c)", "relative_intensity": 14, "raman_active": false, "kinetic_energy": "O 99%", "motion": "stretches Ta–O"}, {"frequency_cm-1": 641, "symmetry": "B3g", "relative_intensity": null, "raman_active": true, "kinetic_energy": "O 100%", "motion": "stretches Ta–O"}, {"frequency_cm-1": 677, "symmetry": "B1g", "relative_intensity": null, "raman_active": true, "kinetic_energy": "O 100%", "motion": "stretches Ta–O"}, {"frequency_cm-1": 761, "symmetry": "Ag", "relative_intensity": null, "raman_active": true, "kinetic_energy": "O 100%", "motion": "stretches Ta–O"}, {"frequency_cm-1": 853, "symmetry": "B3g", "relative_intensity": null, "raman_active": true, "kinetic_energy": "O 100%", "motion": "stretches Ta–O"}]}}, "structure": {"cell": {"a": 7.55, "b": 10.714, "c": 7.607}, "sites": [["Sm", "4a", 0, 0, 0], ["Sm", "8g", 0.2325, 0.2681, 0.25], ["Ta", "4b", 0, 0.5, 0], ["O", "4c", 0, 0.1355, 0.25], ["O", "4c", 0, 0.4393, 0.25], ["O", "4c", 0, 0.8705, 0.25], ["O", "16h", 0.1932, 0.3771, 0.5305]], "relaxed_in": "r²SCAN", "starting_structure": "a calculated one from the Materials Project"}, "ground_state": {"method": "r²SCAN", "program": "our DFT code", "energy_above_hull_meV_per_atom": 0, "magnetic_order_without_4f_moments": "none"}, "notes_on_the_results": {"notes": ["No line or strength counts as a value, since the structure is unstable.", "The Born charges, as means over directions and each element's atoms, are 4.09 for Sm, 6.88 for Ta and −2.73 for O. A line's dipole needn't follow from the mean Born charges, since their principal values run from −4.71 to −1.60 for O.", "An imaginary frequency means that in r²SCAN the crystal would distort along that vibration. Moving the atoms along the vibration at 56i cm⁻¹ would lower the space group to C222_1.", "The remaining notes are on the crystal's structure and ground state.", "The ground state's band edges weren't searched for again with spin–orbit coupling, so its gap with that may be too wide."]}, "run_times": {"this_property": ["Our DFT code, r²SCAN DFPT Γ-point phonons, permittivity and Born charges with their ground state (22 atoms, 36 k-points, 144-point k-mesh for the field's response in a reduced basis): 5.5 min on 16 vCPUs (AMD EPYC)."]}}